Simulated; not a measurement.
{"formula": "Ca5MgAu6", "space_group": "Immm", "property": "relaxed structure and formation energy", "method": {"name": "r²SCAN", "program": "dft", "known_error": "On alloys and other crystals with few anions or none in our tests, it missed measured formation enthalpies by 0.05 eV per atom and volumes by 1.5% on average. Its competing phases and elements may have used any of our builds. Put on one zero, their energies agreed within 0.13 meV per atom in nine of ten, but about one magnetic run in fifty ended in another state."}, "notes": ["A learned potential took the relaxation's first steps, and DFT finished it. No distortion of lower symmetry was looked for, except any that an order of spins or orbitals brings, so the crystal may be unstable against one.", "The values with spin–orbit coupling rest on a further run, with no atom moved. All the others leave it out.", "The hull is built from a list of measured and predicted phases of these elements, in the same method. Most of those were relaxed by a learned potential and then loosely by DFT, which in a few left the potential's cell as it was.", "In our tests the cohesive energies of 22 transition metals missed by 0.4 eV per atom on average, and a compound carries its elements' errors in proportion.", "The states at the Fermi level are averaged over about 0.1 eV.", "A label such as Ca1 counts that element's sites, in the structure's order.", "The formation energy is relative to fcc Ca, hcp Mg and fcc Au."], "structure": {"cell": {"a": 5.086, "b": 7.044, "c": 15.067}, "sites": [["Ca", "2a", 0, 0, 0], ["Ca", "4i", 0, 0, 0.3275], ["Ca", "4j", 0.5, 0, 0.1633], ["Mg", "2d", 0.5, 0, 0.5], ["Au", "4h", 0, 0.2244, 0.5], ["Au", "8l", 0, 0.2664, 0.1579]], "relaxed_in": "r²SCAN", "before_relaxation": {"source": "a calculated one from the Alexandria database", "space_group": "C2/m", "cell": {"a": 15.879, "b": 7.217, "c": 5.092, "beta": 107.91}, "sites": [["Ca", "2a", 0, 0, 0], ["Ca", "4i", 0.1648, 0, 0.6651], ["Ca", "4i", 0.3304, 0, 0.327], ["Mg", "2b", 0, 0.5, 0], ["Au", "4h", 0, 0.2679, 0.5], ["Au", "8j", 0.1595, 0.2624, 0.1642]]}}, "values": {"formation_energy_eV_per_atom": -0.765, "energy_above_hull_meV_per_atom": 47, "cohesive_energy_eV_per_atom": 3.49, "band_gap_eV": 0.0, "states_at_fermi_level_per_eV_per_atom": 0.6, "unenhanced_sommerfeld_coefficient_mJ_per_K2_per_mol_of_atoms": 1.42, "density_g_per_cm3": 8.65, "volume_Å3_per_atom": 22.49, "magnetic_order": "none", "formation_energy_with_spin_orbit_eV_per_atom": -0.773, "band_gap_with_spin_orbit_eV": 0.0, "states_at_fermi_level_with_spin_orbit_per_eV_per_atom": 0.55, "dimensions_of_bonding": 3, "is_polar": false, "nearest_neighbours_Å": {"Mg–Au": 2.89, "Ca–Au": 3.03}, "neighbours": {"Ca1": "8 Au (4 at 3.03 and 4 at 3.20 Å), 2 Mg at 3.52 Å and 4 Ca at 3.54 Å", "Ca2": "8 Au (6 at 3.04 and 2 at 3.17 Å) and 4 Ca (2 at 3.52 and 2 at 3.55 Å)", "Ca3": "8 Au (2 at 3.13 and 6 at 3.16 Å) and 6 Ca (2 at 3.52, 2 at 3.54 and 2 at 3.55 Å)", "Mg": "8 Au (4 at 2.89 and 4 at 2.99 Å) and 2 Ca at 3.52 Å", "Au1": "2 Mg at 2.99 Å, 6 Ca (2 at 3.04, 2 at 3.13 and 2 at 3.20 Å) and 5 Au (1 at 3.16 and 4 at 3.48 Å)", "Au2": "1 Mg at 2.89 Å, 7 Ca at 3.03 to 3.17 Å and 3 Au (1 at 3.29 and 2 at 3.48 Å)"}, "lowest_mixture_of_other_formulas": [{"formula": "CaAu", "space_group": "P2_1/m", "share_of_atoms": 0.833, "formation_energy_eV_per_atom": -0.853, "structure_is_by_analogy": true}, {"formula": "MgAu", "space_group": "Pm-3m", "share_of_atoms": 0.167, "formation_energy_eV_per_atom": -0.61, "structure_is_from": "the Materials Project"}], "energy_above_that_mixture_meV_per_atom": 47}, "notes_on_the_results": {"notes": ["The crystal's relaxation began in space group C2/m with 12 atoms in the primitive cell, and ended within 0.03 Å of the higher symmetry of space group Immm.", "Another structure of this formula, one from Alexandria in space group C2/m, is level with the crystal, and has nearly the same volume.", "No lower state came from starting with parallel or opposed spins."]}, "run_times": {"relaxation_and_ground_state": ["The learned potential PET-MAD, first guess at the structure, which DFT may not use (12 atoms): 15 s on 4 vCPUs (AMD EPYC).", "r²SCAN single point, 3 runs (12 atoms): from 16 s (128 k-points, light settings) to 23 s (48 k-points, spin-polarised) on 4 vCPUs (AMD EPYC), summing to 57 s.", "r²SCAN single point, 9 runs (spin-polarised, light settings): from 9 s (12 atoms, 135 k-points) to 29 s (24 atoms, 64 k-points) on 16 vCPUs (AMD EPYC), summing to 2.0 min.", "r²SCAN relaxation, 2 runs (12 atoms): 16 s (144 k-points, 7 steps) and 27 s (320 k-points, 4 steps) on 16 vCPUs (AMD EPYC).", "r²SCAN single point with band energies (12 atoms, 168 k-points, bands at 273 k-points): 17 s on 16 vCPUs (AMD EPYC).", "r²SCAN single point with density of states (12 atoms, 75 k-points, 600-point k-mesh for the density of states): 18 s on 16 vCPUs (AMD EPYC).", "r²SCAN+SOC single point with density of states (12 atoms, 75 k-points, 600-point k-mesh for the density of states): 65 s on 16 vCPUs (AMD EPYC).", "Together these used 75 vCPU-minutes."]}}